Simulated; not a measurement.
{"material": "BaTiO₃/CaSnO₃ on DyScO₃(001)", "family": "junctions of perovskite oxides", "design": {"substrate": "DyScO3", "face": "001", "first": "BaTiO3", "second": "CaSnO3"}, "junction": "BaTiO₃/CaSnO₃ on DyScO₃(001)", "structure": "perovskite", "substrate": "DyScO₃", "face": "(001)", "method": {"program": "dft", "version": "0.2.0 for most permittivities and relaxations of superlattices", "settings": "PAW at 520 eV. Each layer is relaxed in r²SCAN as a strained bulk crystal. Its band edges are those of a dielectric-dependent hybrid, which is PBE0 with its share of exact exchange set once to the inverse of the layer's electronic permittivity in r²SCAN. r²SCAN adds the shifts from a finer k-mesh and from spin–orbit coupling. The potentials at the atoms of an r²SCAN superlattice line up the two layers, whose middles are held while the interfaces relax, and the barriers are the mean of its two interfaces'."}, "check_against_measurements": {"summary": "The barrier for holes was compared with five measured junctions (Schafranek et al., 2011; Treske et al., 2015; Baniecki et al., 2017; Kim et al., 2019; Hoffmann et al., 2026), which are too few for a verdict. Two of the five are photoemission values that their authors think 0.3 and 0.4 eV too small, and two more junctions were left out since laboratories disagree. Its mean error was 0.58 eV in a value, more than the measured values' mean size of 0.34 eV, and 0.43 eV in a change between two junctions, which beats predicting no change (0.73 eV) only through one of the five. Two barriers calculated as 1.1 eV were measured as 0.16 and 0.30 eV, and one calculated as −0.54 eV as 0.15 eV. HSE06, which hadn't been chosen beforehand, did better on the same five, with 0.37 eV in a value and 0.16 eV in a change. The barrier for electrons did worse than predicting no change, with a mean error of 1.2 eV on six junctions, whose values were derived from valence offsets and gaps, or from tunnelling fits that their authors call underestimates (Kim et al., 2017 and 2019; Cho et al., 2021). Alloys and the gaps are unchecked.", "properties": {"barrier for holes": {"bar": "missed, with too few cases, an error in a change of 0.43 eV, against a bar of 0.35 and 0.73 for predicting no change, and an error in a value of 0.58 eV, against a bar of 0.17", "least_change_taken_as_resolved": "0.75 eV"}}, "failed": {"barrier for electrons": "an error in a change of 0.83 eV, against a bar of 0.13 and 0.27 for predicting no change"}}, "warnings": "An alloy is one small ordered cell, the interfaces are undoped, and the atoms don't vibrate. Whether a layer could be grown, or would relax its strain, separate or take another structure, is untested. Each bulk layer keeps a centre of inversion, so a ferroelectric is calculated unpolarised. The superlattice's free planes can polarise. In five junctions with a titanate, barring their moves in the plane changed the r²SCAN line-up by up to 0.05 eV. Relaxed in the DFT code's r²SCAN, eleven alloys' lattice constants lay from 0.1% below to 0.8% above the interpolated ones, so an alloy's strains can be out by that much. Two B cations in equal amounts are in rock-salt order, whose gap may be far from a random alloy's. The layers share an AO plane at one interface and a BO₂ plane at the other, and the barriers are the mean of the two. Those planes leave no charge even where the cations' valences differ, so any electron gas is left out.", "definitions": "The barrier for electrons is the second layer's conduction edge less the first's, and that for holes is the first's valence edge less the second's. Of the four methods, the last is the result, and the only one that the check against measurements speaks of. The substrate only sets the lattice in the plane. Strain is positive under tension, against a lattice that in an alloy is interpolated linearly between calculated ones.", "barriers_from_the_first_layer_into_the_second_eV": {"r²SCAN": {"electrons": 0.73, "holes": 0.45}, "HSE06": {"electrons": 0.532, "holes": 0.526}, "dielectric-dependent hybrid": {"electrons": 0.794, "holes": 1.052}, "that hybrid with spin–orbit coupling": {"electrons": 0.807, "holes": 1.053}}, "calculated_alignment": "straddling (type I)", "layers": [{"material": "BaTiO₃", "is_an_ordered_model_of_an_alloy": false, "strains_along_the_cell_vectors_in_the_plane_percent": [-1.45, -1.45], "principal_strains_in_the_plane_percent": [-1.45, -1.45], "strain_along_the_growth_percent": 1.09, "mean_bonds_A": {"Ti–O": 1.985}, "mean_B_O_B_angles_degrees": {"in the plane": 180.0, "across the plane": 180.0}, "electronic_permittivity_r2scan": 6.02, "share_of_exact_exchange": 0.166, "orbitals_of_the_edges_r2scan": {"valence": {"O 2p": 1.0}, "conduction": {"Ti 3d": 1.0}}, "gap_eV": {"r²SCAN": 2.164, "HSE06": 3.224, "dielectric-dependent hybrid": 3.209, "that hybrid with spin–orbit coupling": 3.198}, "structure_before_relaxing_A": {"symbols": ["O", "O", "O", "O", "O", "O", "O", "O", "O", "O", "O", "O", "Ti", "Ti", "Ti", "Ti", "Ba", "Ba", "Ba", "Ba"], "cell": [[5.567, 0.0, 0.0], [0.0, 5.567, 0.0], [0.0, 0.0, 8.05839]], "positions": [[1.252575, 1.530925, -0.201482], [4.036075, 1.252575, 0.201482], [1.530925, 4.314425, -0.201482], [4.314425, 4.036075, 0.201482], [0.278319, 0.0, 2.014597], [2.505181, 2.7835, 2.014597], [1.252575, 1.530925, 4.230677], [4.036075, 1.252575, 3.827713], [1.530925, 4.314425, 4.230677], [4.314425, 4.036075, 3.827713], [-0.278319, 0.0, 6.043792], [3.061819, 2.7835, 6.043792], [0.0, 0.0, 0.0], [2.7835, 2.7835, 0.0], [0.0, 0.0, 4.029195], [2.7835, 2.7835, 4.029195], [2.7835, 0.0, 2.014597], [0.0, 2.7835, 2.014597], [2.7835, 0.0, 6.043792], [0.0, 2.7835, 6.043792]]}, "structure_after_relaxing_A": {"symbols": ["O", "O", "O", "O", "O", "O", "O", "O", "O", "O", "O", "O", "Ti", "Ti", "Ti", "Ti", "Ba", "Ba", "Ba", "Ba"], "cell": [[5.567, 0.0, 0.0], [0.0, 5.567, 0.0], [0.0, 0.0, 8.074973]], "positions": [[1.391742, 1.391782, 8.074937], [4.175242, 1.391718, 3.6e-05], [1.391758, 4.175282, 8.074937], [4.175258, 4.175218, 3.6e-05], [3e-06, 4e-06, 2.018743], [2.783497, 2.783504, 2.018743], [1.391742, 1.391782, 4.037522], [4.175242, 1.391718, 4.037451], [1.391758, 4.175282, 4.037522], [4.175258, 4.175218, 4.037451], [5.566997, -4e-06, 6.056229], [2.783503, 2.783496, 6.056229], [0.0, 0.0, 0.0], [2.7835, 2.7835, 0.0], [0.0, 0.0, 4.037486], [2.7835, 2.7835, 4.037486], [2.78347, -1e-06, 2.018743], [3e-05, 2.783499, 2.018743], [2.78353, 1e-06, 6.056229], [-3e-05, 2.783501, 6.056229]]}}, {"material": "CaSnO₃", "is_an_ordered_model_of_an_alloy": false, "strains_along_the_cell_vectors_in_the_plane_percent": [-0.46, -0.46], "principal_strains_in_the_plane_percent": [-0.46, -0.46], "strain_along_the_growth_percent": 0.24, "mean_bonds_A": {"Sn–O": 2.059}, "mean_B_O_B_angles_degrees": {"in the plane": 147.0, "across the plane": 146.2}, "electronic_permittivity_r2scan": 3.91, "share_of_exact_exchange": 0.255, "orbitals_of_the_edges_r2scan": {"valence": {"O 2p": 0.989, "Ca 3p": 0.005}, "conduction": {"O 2s": 0.248, "O 2p": 0.22, "Sn 5s": 0.387, "Ca 3s": 0.007, "Ca 4s": 0.138}}, "gap_eV": {"r²SCAN": 3.344, "HSE06": 4.282, "dielectric-dependent hybrid": 5.055, "that hybrid with spin–orbit coupling": 5.059}, "structure_before_relaxing_A": {"symbols": ["O", "O", "O", "O", "O", "O", "O", "O", "O", "O", "O", "O", "Sn", "Sn", "Sn", "Sn", "Ca", "Ca", "Ca", "Ca"], "cell": [[5.567, 0.0, 0.0], [0.0, 5.567, 0.0], [0.0, 0.0, 7.931142]], "positions": [[1.252575, 1.530925, -0.198296], [4.036075, 1.252575, 0.198296], [1.530925, 4.314425, -0.198296], [4.314425, 4.036075, 0.198296], [0.278325, 0.0, 1.982786], [2.505175, 2.7835, 1.982786], [1.252575, 1.530925, 4.163867], [4.036075, 1.252575, 3.767275], [1.530925, 4.314425, 4.163867], [4.314425, 4.036075, 3.767275], [-0.278325, 0.0, 5.948357], [3.061825, 2.7835, 5.948357], [0.0, 0.0, 0.0], [2.7835, 2.7835, 0.0], [0.0, 0.0, 3.965571], [2.7835, 2.7835, 3.965571], [2.7835, 0.0, 1.982786], [0.0, 2.7835, 1.982786], [2.7835, 0.0, 5.948357], [0.0, 2.7835, 5.948357]]}, "structure_after_relaxing_A": {"symbols": ["O", "O", "O", "O", "O", "O", "O", "O", "O", "O", "O", "O", "Sn", "Sn", "Sn", "Sn", "Ca", "Ca", "Ca", "Ca"], "cell": [[5.567, 0.0, 0.0], [0.0, 5.567, 0.0], [0.0, 0.0, 7.928078]], "positions": [[1.10541, 1.669038, 7.50221], [3.88891, 1.114462, 0.425868], [1.67809, 4.452538, 7.50221], [4.46159, 3.897962, 0.425868], [0.566473, 0.202686, 1.98202], [2.217027, 2.986186, 1.98202], [1.10541, 1.669038, 4.389907], [3.88891, 1.114462, 3.538171], [1.67809, 4.452538, 4.389907], [4.46159, 3.897962, 3.538171], [5.000527, -0.202686, 5.946059], [3.349973, 2.580814, 5.946059], [0.0, 0.0, 0.0], [2.7835, 2.7835, 0.0], [0.0, 0.0, 3.964039], [2.7835, 2.7835, 3.964039], [2.846417, -0.269675, 1.98202], [-0.062917, 2.513825, 1.98202], [2.720583, 0.269675, 5.946059], [0.062917, 3.053175, 5.946059]]}}], "superlattice": {"thicknesses_A": {"BaTiO₃": 22.2, "CaSnO₃": 25.8}, "atoms_held": [1, 3, 6, 8, 11, 14, 17, 20, 23, 26, 29, 31, 34, 36, 39, 42, 45, 48, 51, 53, 56, 59, 63, 66, 70, 73, 76, 79, 82, 85, 89, 92, 95, 98, 102, 105, 108, 111, 115, 118], "structure_before_relaxing_A": {"symbols": ["O", "O", "O", "O", "O", "O", "O", "O", "O", "O", "O", "O", "O", "O", "O", "O", "O", "O", "O", "O", "O", "O", "O", "O", "O", "O", "O", "O", "O", "O", "O", "O", "O", "Ti", "Ti", "Ti", "Ti", "Ti", "Ti", "Ti", "Ti", "Ti", "Ti", "Ti", "Ba", "Ba", "Ba", "Ba", "Ba", "Ba", "Ba", "Ba", "Ba", "Ba", "Ba", "O", "O", "O", "O", "O", "O", "O", "O", "O", "O", "O", "O", "O", "O", "O", "O", "O", "O", "O", "O", "O", "O", "O", "O", "O", "O", "O", "O", "O", "O", "O", "O", "O", "O", "O", "O", "O", "O", "O", "Sn", "Sn", "Sn", "Sn", "Sn", "Sn", "Sn", "Sn", "Sn", "Sn", "Sn", "Sn", "Sn", "Ca", "Ca", "Ca", "Ca", "Ca", "Ca", "Ca", "Ca", "Ca", "Ca", "Ca", "Ca", "Ca"], "cell": [[5.567, 0.0, 0.0], [0.0, 5.567, 0.0], [0.0, 0.0, 47.972429]], "positions": [[1.391742, 1.391782, 47.972394], [1.391742, 1.391782, 8.074937], [1.391742, 1.391782, 16.14991], [4.175242, 1.391718, 8.075009], [4.175242, 1.391718, 16.149982], [1.391758, 4.175282, 47.972394], [1.391758, 4.175282, 8.074937], [1.391758, 4.175282, 16.14991], [4.175258, 4.175218, 8.075009], [4.175258, 4.175218, 16.149982], [3e-06, 4e-06, 2.018743], [3e-06, 4e-06, 10.093716], [3e-06, 4e-06, 18.168689], [2.783497, 2.783504, 2.018743], [2.783497, 2.783504, 10.093716], [2.783497, 2.783504, 18.168689], [1.391742, 1.391782, 4.037522], [1.391742, 1.391782, 12.112495], [1.391742, 1.391782, 20.187468], [4.175242, 1.391718, 4.037451], [4.175242, 1.391718, 12.112424], [4.175242, 1.391718, 20.187397], [1.391758, 4.175282, 4.037522], [1.391758, 4.175282, 12.112495], [1.391758, 4.175282, 20.187468], [4.175258, 4.175218, 4.037451], [4.175258, 4.175218, 12.112424], [4.175258, 4.175218, 20.187397], [5.566997, 5.566996, 6.056229], [5.566997, 5.566996, 14.131202], [2.783503, 2.783496, 6.056229], [2.783503, 2.783496, 14.131202], [2.783503, 2.783496, 22.206175], [0.0, -0.0, 0.0], [0.0, -0.0, 8.074973], [0.0, -0.0, 16.149946], [2.7835, 2.7835, 8.074973], [2.7835, 2.7835, 16.149946], [0.0, -0.0, 4.037486], [0.0, -0.0, 12.112459], [0.0, -0.0, 20.187432], [2.7835, 2.7835, 4.037486], [2.7835, 2.7835, 12.112459], [2.7835, 2.7835, 20.187432], [2.78347, 5.566999, 2.018743], [2.78347, 5.566999, 10.093716], [2.78347, 5.566999, 18.168689], [3e-05, 2.783499, 2.018743], [3e-05, 2.783499, 10.093716], [3e-05, 2.783499, 18.168689], [2.78353, 1e-06, 6.056229], [2.78353, 1e-06, 14.131202], [5.56697, 2.783501, 6.056229], [5.56697, 2.783501, 14.131202], [5.56697, 2.783501, 22.206175], [1.10541, 1.669038, 23.762327], [1.10541, 1.669038, 31.690405], [1.10541, 1.669038, 39.618483], [3.88891, 1.114462, 24.614063], [3.88891, 1.114462, 32.542141], [3.88891, 1.114462, 40.470219], [3.88891, 1.114462, 0.425868], [1.67809, 4.452538, 23.762327], [1.67809, 4.452538, 31.690405], [1.67809, 4.452538, 39.618483], [4.46159, 3.897962, 24.614063], [4.46159, 3.897962, 32.542141], [4.46159, 3.897962, 40.470219], [4.46159, 3.897962, 0.425868], [0.566473, 0.202686, 26.170215], [0.566473, 0.202686, 34.098293], [0.566473, 0.202686, 42.026371], [2.217027, 2.986186, 26.170215], [2.217027, 2.986186, 34.098293], [2.217027, 2.986186, 42.026371], [1.10541, 1.669038, 28.578102], [1.10541, 1.669038, 36.50618], [1.10541, 1.669038, 44.434258], [3.88891, 1.114462, 27.726366], [3.88891, 1.114462, 35.654444], [3.88891, 1.114462, 43.582522], [1.67809, 4.452538, 28.578102], [1.67809, 4.452538, 36.50618], [1.67809, 4.452538, 44.434258], [4.46159, 3.897962, 27.726366], [4.46159, 3.897962, 35.654444], [4.46159, 3.897962, 43.582522], [5.000527, 5.364314, 22.206176], [5.000527, 5.364314, 30.134254], [5.000527, 5.364314, 38.062332], [5.000527, 5.364314, 45.99041], [3.349973, 2.580814, 30.134254], [3.349973, 2.580814, 38.062332], [3.349973, 2.580814, 45.99041], [0.0, -0.0, 24.188195], [0.0, -0.0, 32.116273], [0.0, -0.0, 40.044351], [2.7835, 2.7835, 24.188195], [2.7835, 2.7835, 32.116273], [2.7835, 2.7835, 40.044351], [2.7835, 2.7835, -0.0], [0.0, -0.0, 28.152234], [0.0, -0.0, 36.080312], [0.0, -0.0, 44.00839], [2.7835, 2.7835, 28.152234], [2.7835, 2.7835, 36.080312], [2.7835, 2.7835, 44.00839], [2.846417, 5.297325, 26.170215], [2.846417, 5.297325, 34.098293], [2.846417, 5.297325, 42.026371], [5.504083, 2.513825, 26.170215], [5.504083, 2.513825, 34.098293], [5.504083, 2.513825, 42.026371], [2.720583, 0.269675, 22.206176], [2.720583, 0.269675, 30.134254], [2.720583, 0.269675, 38.062332], [2.720583, 0.269675, 45.99041], [0.062917, 3.053175, 30.134254], [0.062917, 3.053175, 38.062332], [0.062917, 3.053175, 45.99041]]}, "structure_after_relaxing_A": {"symbols": ["O", "O", "O", "O", "O", "O", "O", "O", "O", "O", "O", "O", "O", "O", "O", "O", "O", "O", "O", "O", "O", "O", "O", "O", "O", "O", "O", "O", "O", "O", "O", "O", "O", "Ti", "Ti", "Ti", "Ti", "Ti", "Ti", "Ti", "Ti", "Ti", "Ti", "Ti", "Ba", "Ba", "Ba", "Ba", "Ba", "Ba", "Ba", "Ba", "Ba", "Ba", "Ba", "O", "O", "O", "O", "O", "O", "O", "O", "O", "O", "O", "O", "O", "O", "O", "O", "O", "O", "O", "O", "O", "O", "O", "O", "O", "O", "O", "O", "O", "O", "O", "O", "O", "O", "O", "O", "O", "O", "O", "Sn", "Sn", "Sn", "Sn", "Sn", "Sn", "Sn", "Sn", "Sn", "Sn", "Sn", "Sn", "Sn", "Ca", "Ca", "Ca", "Ca", "Ca", "Ca", "Ca", "Ca", "Ca", "Ca", "Ca", "Ca", "Ca"], "cell": [[5.567, 0.0, 0.0], [0.0, 5.567, 0.0], [0.0, 0.0, 47.972429]], "positions": [[1.217202, 1.513015, 47.655502], [1.391742, 1.391782, 8.074937], [1.376621, 1.413894, 16.139996], [4.175242, 1.391718, 8.075009], [4.157098, 1.418542, 16.157356], [1.517831, 4.377176, 47.64393], [1.391758, 4.175282, 8.074937], [1.373232, 4.199855, 16.13283], [4.175258, 4.175218, 8.075009], [4.164108, 4.195576, 16.152149], [0.081661, 0.008074, 2.058875], [3e-06, 4e-06, 10.093716], [0.019387, -0.014547, 18.159837], [2.689294, 2.792673, 2.027003], [2.783497, 2.783504, 10.093716], [2.738331, 2.790195, 18.156894], [1.404688, 1.411057, 4.076429], [1.391742, 1.391782, 12.112495], [1.393508, 1.319033, 20.248051], [4.163541, 1.427967, 4.022844], [4.175242, 1.391718, 12.112424], [4.170444, 1.360977, 20.083663], [1.377662, 4.191417, 4.075552], [1.391758, 4.175282, 12.112495], [1.421006, 4.172949, 20.27561], [4.172507, 4.204598, 4.021109], [4.175258, 4.175218, 12.112424], [4.1342, 4.163969, 20.142358], [5.557182, 5.570074, 6.090031], [5.566997, 5.566996, 14.131202], [2.791218, 2.786423, 6.052151], [2.783503, 2.783496, 14.131202], [2.928828, 2.590815, 22.114252], [-0.077971, 0.027306, -0.133556], [0.0, 0.0, 8.074973], [0.017573, -0.033076, 16.140982], [2.7835, 2.7835, 8.074973], [2.794979, 2.752732, 16.144804], [0.012435, -0.069983, 3.99844], [0.0, 0.0, 12.112459], [-0.020451, 0.080856, 20.180071], [2.774888, 2.716946, 4.078432], [2.7835, 2.7835, 12.112459], [2.80242, 2.863924, 20.185224], [2.779945, 5.539062, 2.052156], [2.78347, 5.566999, 10.093716], [2.776518, 5.576396, 18.144961], [-0.009009, 2.746922, 2.057706], [3e-05, 2.783499, 10.093716], [-0.000556, 2.792387, 18.148257], [2.786341, -0.012842, 6.070798], [2.78353, 1e-06, 14.131202], [5.564012, 2.771429, 6.071176], [5.56697, 2.783501, 14.131202], [5.585134, 2.845368, 22.117167], [1.119946, 1.695986, 24.079208], [1.10541, 1.669038, 31.690405], [1.108339, 1.673869, 39.611131], [3.955961, 1.141901, 24.522653], [3.88891, 1.114462, 32.542141], [3.896581, 1.129589, 40.471131], [4.066327, 1.211477, 0.100962], [1.800605, 4.537758, 23.772859], [1.67809, 4.452538, 31.690405], [1.676994, 4.457074, 39.61168], [4.492565, 3.903486, 24.544983], [4.46159, 3.897962, 32.542141], [4.455276, 3.91336, 40.474214], [4.388369, 4.05948, 0.100713], [0.560983, 0.130217, 26.202134], [0.566473, 0.202686, 34.098293], [0.581412, 0.21657, 42.008536], [2.279133, 3.035071, 26.191513], [2.217027, 2.986186, 34.098293], [2.206531, 3.001008, 42.010758], [1.123861, 1.666742, 28.561262], [1.10541, 1.669038, 36.50618], [1.08547, 1.698117, 44.422212], [3.905924, 1.116307, 27.712132], [3.88891, 1.114462, 35.654444], [3.893235, 1.12544, 43.570224], [1.683054, 4.440253, 28.622739], [1.67809, 4.452538, 36.50618], [1.690098, 4.478562, 44.429786], [4.493976, 3.882565, 27.750602], [4.46159, 3.897962, 35.654444], [4.460259, 3.915203, 43.584436], [5.259082, 5.58411, 22.13787], [4.998791, 5.368733, 30.142332], [5.000527, 5.364314, 38.062332], [5.109139, 5.446447, 45.977212], [3.36396, 2.571746, 30.143538], [3.349973, 2.580814, 38.062332], [3.291409, 2.621963, 45.9384], [0.072006, -0.017982, 24.205917], [0.0, 0.0, 32.116273], [0.002258, 0.007688, 40.034596], [2.791068, 2.788255, 24.210613], [2.7835, 2.7835, 32.116273], [2.782987, 2.790728, 40.034682], [2.792183, 2.816552, -0.053989], [0.010524, -0.00849, 28.169533], [0.0, 0.0, 36.080312], [0.01761, 0.010793, 43.975577], [2.809362, 2.794909, 28.165333], [2.7835, 2.7835, 36.080312], [2.766833, 2.790077, 43.97784], [2.868429, 5.341568, 26.12238], [2.846417, 5.297325, 34.098293], [2.859097, 5.305269, 42.01592], [5.554246, 2.502144, 26.17678], [5.504083, 2.513825, 34.098293], [5.493169, 2.523461, 42.022521], [2.832392, 0.143336, 21.965941], [2.723921, 0.272234, 30.141046], [2.720583, 0.269675, 38.062332], [2.738015, 0.234982, 46.035427], [0.077535, 3.053263, 30.122556], [0.062917, 3.053175, 38.062332], [0.034279, 3.023841, 46.038136]]}}, "run_times": ["r²SCAN relaxation of a strained layer in the DFT code, 4 runs (20 atoms): 19 to 59 s each on 16 vCPUs (AMD EPYC, Intel Xeon).", "r²SCAN bands and permittivity of a strained layer in the DFT code, 2 runs (20 atoms): 41 to 47 s each on 16 vCPUs (AMD EPYC).", "r²SCAN, HSE06, dielectric-dependent hybrid and spin–orbit levels of a strained layer in the DFT code, 2 runs (20 atoms): 227 to 307 s each on 16 vCPUs (AMD EPYC, Intel Xeon).", "r²SCAN relaxation of the superlattice (120 atoms): 567 s on 16 vCPUs (Intel Xeon)."]}